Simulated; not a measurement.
{"formula": "K4Si23", "space_group": "Pm-3n", "property": "cell", "units": {"volume": "Å³ per atom", "a": "Å"}, "notes": ["A calculated cell leaves out zero-point and thermal expansion, unless its method names them.", "The starting structure is a calculated one from the Materials Project, with 54 atoms in the primitive cell.", "A method without structure_from relaxed the crystal itself. Its time sums all of its runs on this crystal, with any search of magnetic orders. A method with structure_from starts from that ground state, whose runs its time leaves out, and so does one with relaxed_again_from, which then relaxes the crystal by its own method. Runs on elements and free atoms, which many crystals share, are mostly left out too. Machines differ, so like runs' times can differ severalfold. K-points are counted before symmetry."], "calculated": {"the local density approximation": [{"method": "LDA", "program": "our DFT code", "values": {"volume": 19.58, "a": 10.188}, "vCPU_hours": 0.45, "longest_run": "Our DFT code, LDA single point with band energies (54 atoms, 54 k-points, bands at 19 k-points): 26 s on 16 vCPUs (Intel Xeon)"}], "GGAs": [{"method": "AM05", "program": "VASP 6.6.1", "values": {"volume": 19.99, "a": 10.258}}, {"method": "BLYP", "program": "our DFT code", "values": {"volume": 21.52, "a": 10.513}, "vCPU_hours": 0.37, "longest_run": "Our DFT code, BLYP single point (54 atoms, 32 k-points, light settings): 29 s on 4 vCPUs (Intel Xeon)"}, {"method": "PBE", "program": "our DFT code", "values": {"volume": 20.52, "a": 10.348}, "vCPU_hours": 0.39, "longest_run": "Our DFT code, PBE single point (54 atoms, 32 k-points, light settings): 28 s on 4 vCPUs (Intel Xeon)"}, {"method": "PBEsol", "program": "our DFT code", "values": {"volume": 20.01, "a": 10.261}, "vCPU_hours": 0.38, "longest_run": "Our DFT code, PBEsol single point (54 atoms, 32 k-points, light settings): 29 s on 4 vCPUs (Intel Xeon)"}, {"method": "revPBE", "program": "our DFT code", "values": {"volume": 20.85, "a": 10.403}, "vCPU_hours": 0.51, "longest_run": "Our DFT code, revPBE single point with band energies (54 atoms, 54 k-points, bands at 19 k-points): 54 s on 16 vCPUs (Intel Xeon)"}, {"method": "RPBE", "program": "our DFT code", "values": {"volume": 20.97, "a": 10.422}, "vCPU_hours": 0.34, "longest_run": "Our DFT code, RPBE single point (54 atoms, 32 k-points, light settings): 26 s on 4 vCPUs (Intel Xeon)"}], "GGAs with dispersion forces": [{"method": "BEEF-vdW", "program": "VASP 6.6.1", "values": {"volume": 20.46, "a": 10.338}}, {"method": "optB86b-vdW", "program": "VASP 6.6.1", "values": {"volume": 20.25, "a": 10.303}}, {"method": "optB88-vdW", "program": "VASP 6.6.1", "values": {"volume": 20.48, "a": 10.342}}, {"method": "PBE+D3", "program": "our DFT code", "values": {"volume": 19.84, "a": 10.232}, "vCPU_hours": 0.31, "longest_run": "Our DFT code, PBE+D3 single point (54 atoms, 32 k-points, light settings): 26 s on 4 vCPUs (Intel Xeon)"}, {"method": "rev-vdW-DF2", "program": "VASP 6.6.1", "values": {"volume": 20.27, "a": 10.305}}, {"method": "revPBE+D3", "program": "our DFT code", "values": {"volume": 19.56, "a": 10.185}, "vCPU_hours": 0.48, "longest_run": "Our DFT code, revPBE+D3 single point (54 atoms, 32 k-points, light settings): 27 s on 4 vCPUs (Intel Xeon)"}, {"method": "rVV10", "program": "VASP 6.6.1", "values": {"volume": 20.73, "a": 10.384}}, {"method": "vdW-DF-cx", "program": "VASP 6.6.1", "values": {"volume": 20.14, "a": 10.284}}, {"method": "vdW-DF2", "program": "VASP 6.6.1", "values": {"volume": 21.65, "a": 10.535}}, {"method": "vdW-DF3-opt2", "program": "VASP 6.6.1", "values": {"volume": 20.19, "a": 10.293}}], "meta-GGAs": [{"method": "LAK", "program": "VASP 6.6.1", "values": {"volume": 20.28, "a": 10.307}}, {"method": "MS2", "program": "VASP 6.6.1", "values": {"volume": 19.92, "a": 10.247}}, {"method": "revTPSS", "program": "VASP 6.6.1", "values": {"volume": 20.01, "a": 10.261}}, {"method": "r²SCAN", "program": "our DFT code", "values": {"volume": 20.2, "a": 10.294}, "vCPU_hours": 0.51, "longest_run": "Our DFT code, r²SCAN single point with band energies (54 atoms, 54 k-points, bands at 19 k-points): 27 s on 16 vCPUs (Intel Xeon)"}, {"method": "r²SCAN", "program": "VASP 6.6.1", "values": {"volume": 20.15, "a": 10.285}}, {"method": "r²SCAN+D3", "program": "our DFT code", "values": {"volume": 19.9, "a": 10.243}, "vCPU_hours": 0.7, "longest_run": "Our DFT code, r²SCAN+D3 single point with band energies (54 atoms, 54 k-points, bands at 19 k-points): 58 s on 16 vCPUs (Intel Xeon)"}, {"method": "r²SCAN+D4", "program": "our DFT code", "values": {"volume": 20.01, "a": 10.262}, "vCPU_hours": 0.62, "longest_run": "Our DFT code, r²SCAN+D4 single point with band energies (54 atoms, 54 k-points, bands at 19 k-points): 36 s on 16 vCPUs (Intel Xeon)"}, {"method": "r²SCAN+rVV10", "program": "our DFT code", "values": {"volume": 20.08, "a": 10.273}, "vCPU_hours": 0.53, "longest_run": "Our DFT code, r²SCAN+rVV10 single point with band energies (54 atoms, 54 k-points, bands at 19 k-points): 23 s on 16 vCPUs (Intel Xeon)"}, {"method": "SCAN", "program": "VASP 6.6.1", "values": {"volume": 19.96, "a": 10.252}}], "hybrid functionals": [{"method": "B3LYP", "program": "our DFT code", "values": {"volume": 20.77, "a": 10.389}, "vCPU_hours": 5.0, "longest_run": "Our DFT code, B3LYP relaxation (54 atoms, 3×3×3 k-mesh, 4 steps): 8.8 min on 32 vCPUs (AMD EPYC)"}, {"method": "HSE06", "program": "our DFT code", "values": {"volume": 20.13, "a": 10.282}, "vCPU_hours": 3.4, "longest_run": "Our DFT code, HSE06 relaxation (54 atoms, 3×3×3 k-mesh, 3 steps): 5.8 min on 32 vCPUs (AMD EPYC)"}, {"method": "HSE06+D3", "program": "our DFT code", "values": {"volume": 19.37, "a": 10.151}, "vCPU_hours": 2.8, "longest_run": "Our DFT code, HSE06+D3 relaxation (54 atoms, 3×3×3 k-mesh, 4 steps): 4.7 min on 32 vCPUs (AMD EPYC)"}, {"method": "HSEsol", "program": "our DFT code", "values": {"volume": 19.81, "a": 10.227}, "vCPU_hours": 3.4, "longest_run": "Our DFT code, HSEsol relaxation (54 atoms, 3×3×3 k-mesh, 4 steps): 5.7 min on 32 vCPUs (AMD EPYC)"}, {"method": "PBE0", "program": "our DFT code", "values": {"volume": 20.08, "a": 10.273}, "vCPU_hours": 3.5, "longest_run": "Our DFT code, PBE0 relaxation (54 atoms, 3×3×3 k-mesh, 3 steps): 5.9 min on 32 vCPUs (AMD EPYC)"}, {"method": "r²SCAN0", "program": "our DFT code", "values": {"volume": 19.95, "a": 10.252}, "vCPU_hours": 5.3, "longest_run": "Our DFT code, r²SCAN0 relaxation (54 atoms, 3×3×3 k-mesh, 4 steps): 9.4 min on 32 vCPUs (AMD EPYC)"}, {"method": "r²SCANh", "program": "our DFT code", "values": {"volume": 20.11, "a": 10.278}, "vCPU_hours": 2.9, "longest_run": "Our DFT code, r²SCANh relaxation (54 atoms, 3×3×3 k-mesh, 3 steps): 4.9 min on 32 vCPUs (AMD EPYC)"}]}, "without_a_value": [{"methods": ["OFR2 in VASP"], "why": "Our set-up doesn't run it."}]}